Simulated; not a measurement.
{"material": "Zr5Pb3Te", "space_group": "P6_3/mcm (193)", "method": "Plane-wave PAW DFT in our DFT code, on a perfect, fully ordered crystal, which may really be disordered, or stable only at another pressure or temperature. The main method, r²SCAN, relaxed it at 0 K within its space group, and searched its primitive cell for a lower electronic or magnetic state. Its Fermi surface is in r²SCAN, PBEsol, LAK (the meta-GGA of Lebeda, Aschebrock and Kümmel), HSE06 and r²SCAN with spin–orbit coupling, all from that structure and any moments, with no further search. Spin–orbit coupling is left out unless it's named. The interpolated bands were cut into sheets at a row of energies, for a thermal mean at 295 K, and Chambers's formula was summed over the electrons' semiclassical orbits on them, without magnetic breakdown. Except in any section on phonons, the scattering isn't calculated. Every state is assumed to have either the same mean free path λ or the same relaxation time, whose size then cancels from the weak-field Hall coefficient. In PBEsol and r²SCAN with spin–orbit coupling the sheets are the program's coarser ones, since the run with the usual ones failed. The Hall tensors for assumed scattering in PBEsol and r²SCAN with spin–orbit coupling, at 295 K, and any bands' parts of them, come instead from further runs, in which our own code summed the weak-field limit of Chambers's formula over the sheets' triangles, with no orbits. Those sheets were cut at the usual accuracy, though in PBEsol and r²SCAN with spin–orbit coupling without the program's optional refinement.", "definitions": "The Hall tensor R is that of E = (R B) × J, and is negative for electrons. Its mean is a third of its trace. The Hall density is 1/|eR|, from that mean, and counts the carriers only for a single round pocket. ρλ is the resistivity times an equal path, and its mean is that of the mean conductivity. The Hall mobility is the size of the mean R over the mean resistivity, so in an anisotropic metal it mixes directions. It's left out where the anisotropy is extreme, or puts it above the mobility for every choice of axes. The ballistic conductance is per area of the named plane. x lies along a, y in the plane of a and b, and z at right angles to both.", "tests": "Our tests, as shares of a Hall tensor's largest component (or of 0.5e-10 m³/C, if that is more), for assumed scattering: in the main method, finer meshes and sheets moved about 4,000 metals' tensors at 0 K by a median 0.3%, about one in 100 by over 10%, and the worst by 56%. Our own sum over the triangles stands in for the orbits where the usual sheets failed, where ρλ differs over tenfold between directions, or where the tensors at 0 and 295 K lie very far apart. In PBEsol, VASP with BoltzTraP2 repeated 131 cells of up to 8 atoms within a median 2.5% for equal paths and 5% for equal times, though a tenth were over about 20% off, and the worst 73%. The finer settings moved the mean transverse magnetoresistance at 100 T nm by a median 0.3% of itself and up to 20%, where it's over 0.001%. HSE06's k-mesh is twice as coarse as the others', and neither it nor the phonons' meshes were tested.", "lab_check": "Our Hall coefficients missed their lab check, which was fixed beforehand for equal paths. In 15 nonmagnetic compounds at room temperature, two of them silicides and none an aluminide, the main method's differed from the measured ones by a median 59%, with one sign wrong, and 5 of 14 elements' signs were wrong too. For equal times the compounds' differed by 57%, with no sign wrong. With the phonons' own scattering they differed by 39%, with no sign wrong, in the 14 that gave a value. Most of the measurements are of films or were read off figures, and three doubtful ones were left out. Other studies of three of our worst misses, which we looked for only afterwards, differ from those used by up to tenfold and lie nearer to ours, so these figures may overstate our errors up to twofold.", "series": ["Crystals in P6_3/mcm with 6 Pb, 4+6 Zr and 2 X in the primitive cell: Hall coefficients"], "doubts": ["Some of these results are doubtful; see the notes after them."], "with_the_phonons'_scattering": "Its phonons weren't calculated, so its stability is unchecked too.", "Hall_coefficient_at_295_K_for_assumed_scattering_1e-10_m3_C": {"r²SCAN": {"equal_mean_free_paths": {"field along a": 18.2, "field along c": -20.5, "mean": 5.26}, "equal_relaxation_times": {"field along a": 28.9, "field along c": -20.2, "mean": 12.6}}, "PBEsol": {"equal_mean_free_paths": {"field along a": 14.3, "field along c": -17.0, "mean": 3.86}, "equal_relaxation_times": {"field along a": 24.1, "field along c": -16.9, "mean": 10.4}}, "LAK": {"equal_mean_free_paths": {"field along a": 20.3, "field along c": -21.6, "mean": 6.33}, "equal_relaxation_times": {"field along a": 30.7, "field along c": -20.2, "mean": 13.7}}, "HSE06": {"equal_mean_free_paths": {"field along a": 21.6, "field along c": -26.7, "mean": 5.47}, "equal_relaxation_times": {"field along a": 31.1, "field along c": -22.2, "mean": 13.3}}, "r²SCAN with spin–orbit coupling": {"equal_mean_free_paths": {"field along a": 21.1, "field along c": -15.2, "mean": 9.03}, "equal_relaxation_times": {"field along a": 32.5, "field along c": -7.35, "mean": 19.2}}}, "its_mean_for_equal_paths": {"sign": "All 5 methods with a value have it positive, though they share that assumption.", "range_across_methods_1e-10_m3_C": 5.17, "as_percent_of_their_mean_size": 86.0}, "from_that_mean": {"r²SCAN": {"sign": "as of holes", "Hall_density_1e22_per_cm3": 1.19, "Hall_density_per_atom": 0.276, "Hall_mobility_for_each_nm_of_path_cm2_V_s": 1.2}, "PBEsol": {"sign": "as of holes", "Hall_density_1e22_per_cm3": 1.62, "Hall_density_per_atom": 0.377, "Hall_mobility_for_each_nm_of_path_cm2_V_s": 0.972}, "LAK": {"sign": "as of holes", "Hall_density_1e22_per_cm3": 0.986, "Hall_density_per_atom": 0.23, "Hall_mobility_for_each_nm_of_path_cm2_V_s": 1.43}, "HSE06": {"sign": "as of holes", "Hall_density_1e22_per_cm3": 1.14, "Hall_density_per_atom": 0.266, "Hall_mobility_for_each_nm_of_path_cm2_V_s": 1.18}, "r²SCAN with spin–orbit coupling": {"sign": "as of holes", "Hall_density_1e22_per_cm3": 0.691, "Hall_density_per_atom": 0.161, "Hall_mobility_for_each_nm_of_path_cm2_V_s": 1.89}}, "by_band_in_r²SCAN_for_equal_paths": {"about": "The bands near the Fermi level, upwards in energy, but for those with next to no part. Two that a screw axis sticks together on a face of the zone count as one.", "bands": [{"percent_of_the_conductivity": 0.0, "part_of_the_mean_Hall_coefficient_1e-10_m3_C": 0.009}, {"percent_of_the_conductivity": 56.0, "part_of_the_mean_Hall_coefficient_1e-10_m3_C": 25.7}, {"percent_of_the_conductivity": 43.9, "part_of_the_mean_Hall_coefficient_1e-10_m3_C": -20.4}, {"percent_of_the_conductivity": 0.0, "part_of_the_mean_Hall_coefficient_1e-10_m3_C": -0.03}]}, "magnetoresistance": {"about": "The rise of the resistivity in a field, in % and to no finer than 0.001, for equal paths. It depends only on the field times the path. A mean is over fields and currents along x, y and z. These values have no lab check.", "transverse_mean": {"r²SCAN": {"100 T nm": 3.6, "1000 T nm": 130.0}, "PBEsol": {"100 T nm": 3.2, "1000 T nm": 110.0}, "LAK": {"100 T nm": 3.7, "1000 T nm": 130.0}, "HSE06": {"100 T nm": 4.1, "1000 T nm": 140.0}, "r²SCAN with spin–orbit coupling": {"100 T nm": 3.2, "1000 T nm": 120.0}}, "longitudinal_mean": {"r²SCAN": {"100 T nm": 1.5, "1000 T nm": 38.0}, "PBEsol": {"100 T nm": 1.5, "1000 T nm": 35.0}, "LAK": {"100 T nm": 1.7, "1000 T nm": 41.0}, "HSE06": {"100 T nm": 1.8, "1000 T nm": 38.0}, "r²SCAN with spin–orbit coupling": {"100 T nm": 1.3, "1000 T nm": 38.0}}, "in_r²SCAN_at_100_T_nm": {"field along x": {"current along x": 2.1, "current along y": 4.8, "current along z": 3.6}, "field along y": {"current along x": 4.8, "current along y": 2.1, "current along z": 3.6}, "field along z": {"current along x": 2.3, "current along y": 2.3, "current along z": 0.46}}}, "Fermi_surface": {"r²SCAN": {"rho_lambda_1e-16_ohm_m2": {"along a": 55.4, "along c": 30.9, "mean": 43.8}, "mean_speed_1e5_m_s": 3.89, "ballistic_conductance_1e15_S_m2": {"(0001)": 0.21, "(10-10)": 0.144, "(11-20)": 0.146, "(10-11)": 0.191}}, "PBEsol": {"rho_lambda_1e-16_ohm_m2": {"along a": 51.0, "along c": 27.6, "mean": 39.7}, "mean_speed_1e5_m_s": 3.58, "ballistic_conductance_1e15_S_m2": {"(0001)": 0.234, "(10-10)": 0.158, "(11-20)": 0.159, "(10-11)": 0.212}}, "LAK": {"rho_lambda_1e-16_ohm_m2": {"along a": 56.0, "along c": 31.3, "mean": 44.4}, "mean_speed_1e5_m_s": 4.01, "ballistic_conductance_1e15_S_m2": {"(0001)": 0.207, "(10-10)": 0.143, "(11-20)": 0.144, "(10-11)": 0.188}}, "HSE06": {"rho_lambda_1e-16_ohm_m2": {"along a": 57.0, "along c": 34.0, "mean": 46.5}, "mean_speed_1e5_m_s": 4.52, "ballistic_conductance_1e15_S_m2": {"(0001)": 0.193, "(10-10)": 0.139, "(11-20)": 0.14, "(10-11)": 0.178}}, "r²SCAN with spin–orbit coupling": {"rho_lambda_1e-16_ohm_m2": {"along a": 61.7, "along c": 32.9, "mean": 47.8}, "mean_speed_1e5_m_s": 3.49, "ballistic_conductance_1e15_S_m2": {"(0001)": 0.197, "(10-10)": 0.131, "(11-20)": 0.132, "(10-11)": 0.176}}}, "at_0_K": {"Hall_coefficient_1e-10_m3_C": {"r²SCAN": {"equal_mean_free_paths": {"field along a": 18.8, "field along c": -17.8, "mean": 6.61}, "equal_relaxation_times": {"field along a": 28.4, "field along c": -17.5, "mean": 13.1}}, "LAK": {"equal_mean_free_paths": {"field along a": 21.3, "field along c": -16.6, "mean": 8.67}, "equal_relaxation_times": {"field along a": 30.3, "field along c": -16.9, "mean": 14.6}}, "HSE06": {"equal_mean_free_paths": {"field along a": 22.0, "field along c": -19.5, "mean": 8.2}, "equal_relaxation_times": {"field along a": 30.8, "field along c": -18.7, "mean": 14.3}}, "r²SCAN with spin–orbit coupling": {"equal_mean_free_paths": {"field along a": 23.2, "field along c": -14.4, "mean": 10.7}, "equal_relaxation_times": {"field along a": 33.3, "field along c": -5.09, "mean": 20.5}}}, "largest_change_of_a_component_with_finer_meshes_and_sheets_in_r²SCAN": {"equal_mean_free_paths": {"1e-10_m3_C": 0.066, "percent_of_the_largest_component": 0.4}, "equal_relaxation_times": {"1e-10_m3_C": 0.077, "percent_of_the_largest_component": 0.3}}}, "copper_calculated_likewise": {"Hall_coefficient_at_295_K_1e-10_m3_C": {"with_the_phonons'_scattering": {"r²SCAN": -0.399, "PBEsol": -0.389, "RPBE": -0.477}, "equal_mean_free_paths": {"r²SCAN": -0.357, "PBEsol": -0.358, "LAK": -0.35, "HSE06": -0.375}, "equal_relaxation_times": {"r²SCAN": -0.452, "PBEsol": -0.453, "LAK": -0.444, "HSE06": -0.472}}, "transverse_magnetoresistance_at_100_T_nm_percent": {"r²SCAN": 0.027, "PBEsol": 0.027, "LAK": 0.027, "HSE06": 0.028}}, "structure_in_r²SCAN": {"conventional_cell": {"lengths_A": [8.843, 8.843, 6.1967], "angles_deg": [90.0, 90.0, 120.0]}, "primitive_vectors_A": [[8.843, 0.0, 0.0], [-4.4215, 7.6583, 0.0], [0.0, 0.0, 6.1967]], "fractional_sites": [["Zr", 0.3333, 0.6667, 0.0], ["Zr", 0.6667, 0.3333, 0.5], ["Zr", 0.6667, 0.3333, 0.0], ["Zr", 0.3333, 0.6667, 0.5], ["Zr", 0.2762, 0.0, 0.25], ["Zr", 0.0, 0.2762, 0.25], ["Zr", 0.7238, 0.7238, 0.25], ["Zr", 0.7238, 0.0, 0.75], ["Zr", 0.0, 0.7238, 0.75], ["Zr", 0.2762, 0.2762, 0.75], ["Pb", 0.6104, 0.0, 0.25], ["Pb", 0.0, 0.6104, 0.25], ["Pb", 0.3896, 0.3896, 0.25], ["Pb", 0.3896, 0.0, 0.75], ["Pb", 0.0, 0.3896, 0.75], ["Pb", 0.6104, 0.6104, 0.75], ["Te", 0.0, 0.0, 0.0], ["Te", 0.0, 0.0, 0.5]]}, "notes_on_the_results": {"doubts": ["In r²SCAN its bands' parts of the mean Hall coefficient for equal paths nearly cancel, so unequal scattering could change even its sign."]}, "run_times": ["r²SCAN relaxation of the crystal, with a search for lower electronic states, in our DFT code (18 atoms): 205 s on 32 vCPUs (AMD EPYC).", "r²SCAN Fermi sheets at 295 K, with their orbits in a magnetic field, in our DFT code (18 atoms): 734 s on 16 vCPUs (Intel Xeon).", "r²SCAN Fermi sheets at 0 K, with their orbits in a magnetic field, in our DFT code, 2 runs (18 atoms): 40 to 194 s each on 16 vCPUs (AMD EPYC, Intel Xeon).", "PBEsol Fermi sheets at 295 K, with their orbits in a magnetic field, in our DFT code, in which at least one calculation stopped for want of memory: 96 s on 16 vCPUs (AMD EPYC).", "PBEsol Fermi sheets at 295 K, with their orbits in a magnetic field, in our DFT code (18 atoms): 38 s on 16 vCPUs (AMD EPYC).", "LAK Fermi sheets at 295 K, with their orbits in a magnetic field, in our DFT code (18 atoms): 327 s on 16 vCPUs (Intel Xeon).", "LAK Fermi sheets at 0 K, with their orbits in a magnetic field, in our DFT code (18 atoms): 65 s on 16 vCPUs (Intel Xeon).", "HSE06 Fermi sheets at 295 K, with their orbits in a magnetic field, in our DFT code (18 atoms): 354 s on 16 vCPUs (Intel Xeon).", "HSE06 Fermi sheets at 0 K, with their orbits in a magnetic field, in our DFT code (18 atoms): 245 s on 16 vCPUs (AMD EPYC 9755).", "r²SCAN with spin–orbit coupling Fermi sheets at 295 K, with their orbits in a magnetic field, in our DFT code, in which at least one calculation stopped for want of memory: 522 s on 16 vCPUs (AMD EPYC).", "r²SCAN with spin–orbit coupling Fermi sheets at 295 K, with their orbits in a magnetic field, in our DFT code (18 atoms): 140 s on 16 vCPUs (Intel Xeon).", "r²SCAN with spin–orbit coupling Fermi sheets at 0 K, with their orbits in a magnetic field, in our DFT code (18 atoms): 236 s on 16 vCPUs (Intel Xeon).", "PBEsol Fermi sheets at 295 K, for the sum over their triangles, in our DFT code (18 atoms): 96 s on 16 vCPUs (Intel Xeon).", "r²SCAN with spin–orbit coupling Fermi sheets at 295 K, for the sum over their triangles, in our DFT code (18 atoms): 199 s on 16 vCPUs (AMD EPYC)."]}